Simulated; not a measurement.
{"formula": "BaMo2(PO4)3", "space_group": "R-3c", "property": "lattice thermal conductivity", "of": {"temperature_K": 300}, "method": {"name": "harmonic phonons by finite displacements in r²SCAN+U", "program": "Our DFT code for the forces and phonopy 4.13 for the interpolation, with our own scripts for the force constants and sums", "known_error": "In our tests of r²SCAN, 11 of 136 crystals with a measured structure had an imaginary mode, and in 7 crystals whose lowest mode was at 20i to 73i cm⁻¹, VASP's lay within 9 cm⁻¹ of it."}, "notes": ["Its magnetic state has less symmetry than its space group, as has any distortion that comes with it, which can split modes, and where it makes two kinds of one named point, the softer is listed.", "The electrons are smeared by 0.15 eV, which weakens any anomaly that comes from the Fermi surface.", "r²SCAN can invent an imaginary mode in a magnetic metal: in our test it gave a stable ferromagnet (hcp Co) a large one, in two programs.", "The k-points can move a metal's low modes far: in our tests a denser mesh raised one by half in one metal, and made a large imaginary one real in another.", "The spectrum is that of this magnetic state, and weak moments that the real metal lacks could hide an instability.", "The remaining notes are on the crystal's structure and ground state.", "r²SCAN+U can choose the wrong magnetic order, or give one to a crystal that really has none."], "caution": "Some of these results are doubtful; see the notes after them.", "structure": {"cell": {"a": 8.637, "c": 23.912}, "sites": [["Ba", "6b", 0, 0, 0], ["Mo", "12c", 0, 0, 0.1507], ["P", "18e", 0.2872, 0, 0.25], ["O", "36f", 0.0248, 0.1946, 0.9057], ["O", "36f", 0.0473, 0.2168, 0.1979]], "relaxed_in": "r²SCAN+U (U = 2.7 eV on Mo)", "starting_structure": "a measured one from the Crystallography Open Database"}, "values": {"conductivity_W_per_m_K": null}, "ground_state": {"method": "r²SCAN+U", "program": "our DFT code", "energy_above_hull_meV_per_atom": 22, "magnetic_order": "ferromagnetic", "kind_of_order_is_decided_in_this_method": false}, "notes_on_the_results": {"notes": ["No conductivity was calculated, since the Boltzmann equation needs every phonon to be real.", "The imaginary modes weren't calculated again with more k-points, although too few can make one where the bands are steep.", "There are imaginary modes at 6 of the 6 wavevectors that were calculated. The lowest calculated mode is 908i cm⁻¹ at Γ. It has 92% of its kinetic energy on O. O moves furthest. So the crystal, as calculated, would distort at 0 K.", "With a Hubbard U, so large an imaginary mode probably means that the electrons' calculated state is itself unstable, or nearly so, to an order of charges or orbitals that its cell or symmetry leaves out. It then doesn't show that the real crystal distorts. So none of its frequencies counts as a value.", "The remaining notes are on the crystal's structure and ground state.", "Its volume ends 6% larger than in the measured structure from which it began, which is beyond the usual error.", "The magnetic order is undecided, since the lowest states are too close to rank with confidence.", "In its magnetic order, a distortion strains the crystal by up to 0.7% and shifts atoms by up to 0.08 Å, which is averaged out in the structure that is given.", "The ground state's Fermi level lies about 0.2 eV below a gap of about 2.9 eV, with 2 holes between them for every 36 atoms.", "The crystal comes out as a metal with its U, which suits insulators: a U favours moments, and an order of charges or orbitals that would open a gap can be missed."]}, "run_times": {"this_property": ["Our DFT code, r²SCAN+U single point, 254 runs (spin-polarised): from 65 s (36 atoms, 128 k-points) to 20 min (72 atoms, 64 k-points) on 16 vCPUs, summing to 38 h.", "phonopy, phonon spectrum and thermal properties from given force constants (36 atoms): 6 s on 4 vCPUs (Intel Xeon).", "phonopy, phonon density of states from given force constants (36 atoms): 3 s on 4 vCPUs (Intel Xeon).", "Together these used 602 vCPU-hours."]}}